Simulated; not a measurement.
{"property": "how strain changes a hop's barrier", "host": "monoclinic HfO2", "formula": "HfO2", "defect": "an interstitial Fe", "symbol": "Fe_i", "method": "Plane-wave PAW DFT, in a supercell of 144 sites with one k-point away from Γ, Gaussian smearing of 0.01 eV and no symmetry, at 0 K and without vibrations, dispersion or spin–orbit coupling. The starts are the lowest form and the highest saddle of the lowest path for long-range travel that a search with elastic bands had found in r²SCAN, without strain and with an older build. r²SCAN relaxed the atoms to 0.005 eV/Å without strain, and to 0.01 at each strain of the series. The saddle, to twice those forces, came from a minimum-mode search that tested its curvature and order once but not its ends, and was mostly followed by relaxations across that mode and our own Newton steps along it. HSE06 and PBEsol each moved the atoms again, without strain. Each method has its own lattice and elastic constants, and its cutoff's middle is 570 eV in r²SCAN, 510 eV in HSE06 and 510 eV in PBEsol. Each relaxed cell was searched for lower electronic states, with an open shell's net spin held. A strained one starts from the unstrained structure and magnetic order, so another form may come lower under strain. Dipoles come from the stress less the perfect supercell's, averaged over the defect's own symmetry.", "known_error": "This kind missed its check against measurements. The main methods missed five measured migration volumes, all small, by 93% of their mean size on average. Only one was in a host with a gap, germanium, where r²SCAN has the right sign but over twice the size. No saddle's anisotropy was checked. A migration volume can depend on the supercell's size, mostly in oxides and Ge. In r²SCAN a larger supercell changed 13 of 77 migration volumes by over 10% and 0.5 Å³, with a median of 19% among those. Ten of them were among the 32 in oxides, and two among the five in Ge.", "definitions": "Strain and stress are positive in tension. The conventional cell's a lies along x and its b in the plane of x and y, and tensors are listed as xx, yy, zz, yz, xz and xy. The elastic dipole is minus the formation energy's slope in the strain, with the atoms' chemical potentials fixed. The relaxation volume is that energy's slope in the pressure, where 1 Å³ is 6.24 meV/GPa. It's the crystal's change of volume at a fixed number of sites. An atom's listed neighbours are only its nearest, and may leave out bonds that are over about a tenth longer. The barrier is the saddle's energy over the lowest form's, which needn't lie beside it, and leaves out the defect's formation. The migration dipole is the saddle's less the mean over the lowest form's orientations, and a positive migration volume means that pressure raises the barrier. Under biaxial strain the crystal is a film on the named plane with a free face, and under uniaxial stress a bar along the named direction with free sides, both by linear elasticity.", "notes": ["This charge needn't be the stable one at a given Fermi level.", "Without strain, one such path runs only within one plane, or any equivalent one, and the search found none as low that spreads further.", "All the methods share a supercell and k-point that needn't have the host's symmetry. Where an unpaired electron has nearly equal orbitals to choose from, that can pick one or turn the dipole.", "At a biaxial strain of +1% in r²SCAN, the lowest form may have changed its form, as an atom moved 0.31 Å and its energy is 17 meV lower than the stresses account for.", "At a biaxial strain of +2% in r²SCAN, the lowest form may have changed its form, as an atom moved 0.32 Å."], "host_crystal": {"space_group": "P2_1/c", "a_b_c_Å": {"r²SCAN": [5.113, 5.182, 5.295], "HSE06": [5.127, 5.174, 5.302], "PBEsol": [5.096, 5.177, 5.271]}, "β_in_r²SCAN_degrees": 99.5, "volume_per_atom_Å3": {"r²SCAN": 11.53, "HSE06": 11.56, "PBEsol": 11.43}, "bulk_modulus_GPa": {"r²SCAN": 195, "HSE06": 209, "PBEsol": 185}, "elastic_constants_in_r²SCAN_GPa": {"C11": 346, "C12": 180, "C13": 97, "C15": 48, "C22": 431, "C23": 173, "C25": -9, "C33": 280, "C35": 8, "C44": 96, "C46": -11, "C55": 100, "C66": 142}, "band_gap_eV": {"r²SCAN": 4.59, "HSE06": 5.72, "PBEsol": 3.97}, "gap_under_pressure_meV_per_GPa": {"r²SCAN": 5.4, "HSE06": 0.4, "PBEsol": 9.3}}, "lowest_form": {"charge": 0, "net_spin_μB": 2, "structure_in_r²SCAN": {"point_group_within_0.04_Å": "1", "in_words": "One Fe lies between the sites, with 3 O at 1.98 to 2.05 Å, 1 O at 2.31 Å, 2 Hf at 2.53 to 2.58 Å and 2 Hf at 2.76 Å. The largest moments, in μB, are 2.32 on Fe and -0.11 on Hf.", "nearest_atoms_Å": ["Fe 0.00 0.00 0.00", "O -0.68 1.27 1.35", "O -1.18 -1.59 0.38", "O 1.66 -0.99 -0.68", "O -0.13 1.91 -1.31", "Hf 1.17 0.52 -2.19", "Hf -2.37 0.08 1.02", "Hf 0.69 2.62 0.52", "Hf 0.63 -2.63 0.55"]}, "Bader_charges_and_volumes_in_r²SCAN": "Fe +0.60 e and 10.6 Å³; the perfect host's Hf +2.73 e and 9.8 Å³; the perfect host's O -1.36 e and 12.4 Å³", "elastic_dipole_eV": {"r²SCAN": [7.9, 9.1, 8.0, -1.2, -5.3, 3.1], "HSE06": [7.7, 9.9, 7.5, -1.7, -5.6, 3.8], "PBEsol": [6.5, 8.2, 5.9, -1.6, -4.9, 2.8]}, "relaxation_volume_Å3": {"r²SCAN": 7.6, "HSE06": 6.8, "PBEsol": 6.6}}, "saddle": {"charge": 0, "net_spin_μB": 2, "structure_in_r²SCAN": {"point_group_within_0.04_Å": "1", "in_words": "One Fe lies between the sites, with 3 O at 1.82 to 2.03 Å, 2 Hf at 2.31 to 2.35 Å and 1 Hf at 2.63 Å. The host's other largest moves are O by 0.53 Å. The largest moments, in μB, are 1.80 on Fe.", "nearest_atoms_Å": ["Fe 0.00 0.00 0.00", "O 1.76 -0.44 0.09", "O -1.14 -0.59 -1.48", "O -1.55 0.47 1.22", "Hf 0.24 1.61 1.63", "Hf 0.75 -1.79 -1.33", "Hf -2.30 1.03 -0.75"]}, "Bader_charges_and_volumes_in_r²SCAN": "Fe +0.53 e and 11.2 Å³", "elastic_dipole_eV": {"r²SCAN": [19.9, 22.8, 16.0, 7.5, 2.3, -4.1], "HSE06": [20.1, 23.5, 16.5, 7.7, 2.0, -4.2], "PBEsol": [18.5, 21.8, 15.3, 7.0, 2.4, -3.7]}, "relaxation_volume_Å3": {"r²SCAN": 14.4, "HSE06": 14.2, "PBEsol": 14.2}}, "hop": {"largest_moves_between_its_ends": "Fe by (-0.4, -2.1, 2.6) Å", "barrier_eV": {"r²SCAN": 2.36, "HSE06": 2.49, "PBEsol": 2.38}, "migration_dipole_eV": {"r²SCAN": [12.0, 13.7, 8.0, 7.5, 7.6, -4.1], "HSE06": [12.4, 13.5, 9.0, 7.7, 7.6, -4.2], "PBEsol": [12.0, 13.6, 9.5, 7.0, 7.2, -3.7]}, "migration_volume_Å3": {"r²SCAN": 6.8, "HSE06": 7.3, "PBEsol": 7.6}, "slopes_of_the_barrier": {"meV_per_%_of_biaxial_strain": {"(0 0 1)": {"r²SCAN": -157, "HSE06": -151, "PBEsol": -147}}, "meV_per_%_of_strain_under_uniaxial_stress": {"[1 0 0]": {"r²SCAN": -20, "HSE06": -24, "PBEsol": -20}}}, "classical_rates_with_an_assumed_prefactor_of_1e13_per_s": {"at_400_°C": {"log10_of_hops_per_s": {"r²SCAN": -4.7, "HSE06": -5.6, "PBEsol": -4.8}, "factor_at_1_GPa_of_pressure": {"r²SCAN": 0.48, "HSE06": 0.45, "PBEsol": 0.44}, "range_of_the_methods_in_decades": 0.9}, "at_1000_°C": {"log10_of_hops_per_s": {"r²SCAN": 3.6, "HSE06": 3.1, "PBEsol": 3.6}, "factor_at_1_GPa_of_pressure": {"r²SCAN": 0.68, "HSE06": 0.66, "PBEsol": 0.65}, "range_of_the_methods_in_decades": 0.5}}}, "agreement_of_the_methods": "Each of the defect's volumes and slopes has 3 methods. Of the 5 that aren't close to zero, they agree on every sign, and their range is a median 11% of the largest size.", "series_in_r²SCAN": {"hydrostatic_pressure": {"volume_change_%": [-1.5, 0.0, 1.5], "pressure_GPa": [2.81, 0.0, -3.03], "lowest_form": {"change_in_formation_energy_meV": [145, 0, -133], "mean_distance_from_Fe_to_its_3_nearest_O_Å": [2.0, 2.014, 2.022]}, "saddle": {"change_in_formation_energy_meV": [262, 0, -264], "mean_distance_from_Fe_to_its_3_nearest_O_Å": [1.933, 1.934, 1.937]}, "barrier_eV": [2.48, 2.364, 2.232]}, "biaxial_strain_on_(0 0 1)": {"strain_%": [-2.0, -1.0, 0.0, 1.0, 2.0], "stress_GPa": [-8.93, -4.41, 0.0, 4.25, 8.31], "volume_change_per_unit_strain": 1.05, "lowest_form": {"change_in_formation_energy_meV": [211, 107, 0, -150, -307], "mean_distance_from_Fe_to_its_3_nearest_O_Å": [2.006, 2.009, 2.014, 1.972, 1.978]}, "saddle": {"change_in_formation_energy_meV": [529, 265, 0, -269, -544], "mean_distance_from_Fe_to_its_3_nearest_O_Å": [1.923, 1.927, 1.934, 1.942, 1.952]}, "barrier_eV": [2.682, 2.522, 2.364, 2.244, 2.126]}, "uniaxial_stress_along_[1 0 0]": {"strain_%": [-1.0, 0.0, 1.0], "stress_GPa": [-2.36, 0.0, 2.48], "volume_change_per_unit_strain": 0.52, "lowest_form": {"change_in_formation_energy_meV": [64, 0, -62], "mean_distance_from_Fe_to_its_3_nearest_O_Å": [1.998, 2.014, 2.026]}, "saddle": {"change_in_formation_energy_meV": [77, 0, -89], "mean_distance_from_Fe_to_its_3_nearest_O_Å": [1.936, 1.934, 1.934]}, "barrier_eV": [2.377, 2.364, 2.336]}}, "run_times": ["r²SCAN relaxation and search for lower states of the perfect supercell, in the DFT code (144 atoms): 178 s on 16 vCPUs (AMD EPYC).", "r²SCAN relaxation and search for lower states, in the DFT code, 2 runs (145 atoms): 347 to 400 s each on 16 vCPUs (AMD EPYC).", "r²SCAN relaxations and searches for lower states under strain of the perfect supercell, in the DFT code, 3 runs (144 atoms): 237 to 475 s each on 16 vCPUs (AMD EPYC).", "r²SCAN relaxations and searches for lower states under strain, in the DFT code (145 atoms): 4,376 s on 16 vCPUs (Intel Xeon).", "r²SCAN saddle search and search for lower states, in the DFT code (145 atoms): 2,441 s on 16 vCPUs (AMD EPYC).", "r²SCAN saddle searches and searches for lower states under strain, in the DFT code (145 atoms): 10,647 s on 16 vCPUs (Intel Xeon).", "HSE06 relaxation and search for lower states of the perfect supercell, in the DFT code (144 atoms): 42 s on one H200.", "HSE06 relaxation and search for lower states, in the DFT code (145 atoms): 3,987 s on 16 vCPUs (AMD EPYC 9755).", "HSE06 saddle search and search for lower states, in the DFT code (145 atoms): 6,586 s on 16 vCPUs (Intel Xeon).", "PBEsol relaxation and search for lower states of the perfect supercell, in the DFT code (144 atoms): 105 s on 8 vCPUs (AMD EPYC).", "PBEsol relaxation and search for lower states, in the DFT code (145 atoms): 814 s on 8 vCPUs (Intel Xeon).", "PBEsol saddle search and search for lower states, in the DFT code (145 atoms): 1,142 s on 8 vCPUs (Intel Xeon)."]}